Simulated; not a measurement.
{"property": "core-level binding energies and their shifts (XPS)", "surface": "bare Mo(110)", "species": "N2 (nitrogen), adsorbed whole. 2 of its N are each bonded to 3 Mo of the surface.", "structure_from": "r²SCAN+rVV10 in our DFT code relaxed it, after a search with a learned potential. It's the lowest structure found in which the adsorbate stays whole, and its reactions, which may lead lower, weren't searched for. In that functional it lies at -1.80 eV from the clean slab and the free adsorbate.", "series": ["Core levels after adsorption of light diatomic gases on bare Mo(110), changing the molecule", "Core levels after adsorption of N2 on the close-packed faces of bare metals, changing the metal", "Core levels after adsorption of N2 on the metals, nitrides and oxides that meet in selective deposition, changing the surface"], "slab": "The slab was cut from the bulk crystal, with 4 atomic layers. The lowest 2 are held at the bulk's places. Here its cell has 64 Mo and 2 N in all, on 1.12 nm², which makes 0.89 of the added species per nm².", "definition": "A binding energy is the energy that takes one electron out of that atom's core shell, with the other electrons relaxed and the nuclei held, as in the main line of an X-ray photoelectron spectrum (XPS). It counts from the Fermi level. For a shift from a gas, the clean face's work function is added. A shift is this line less the other, so that a positive one is a higher binding energy. Its initial-state part is the change in the depth of the shell's Kohn–Sham level without a hole, and its final-state part is the rest, which is negative where the hole is better screened. Satellites, multiplets and vibrations are left out.", "method": "Plane-wave PAW DFT in VASP 6.6.1, in r²SCAN, RPBE and PBEsol, all on that one structure, with a cutoff of 450 eV, real-space projectors, Gaussian smearing of 0.15 eV, a Γ-centred 3×3 mesh, and the Coulomb kernel cut off across the vacuum. The PAW files are Mo_sv and N_GW. Each energy is the difference of two self-consistent total energies, with and without the hole (ΔSCF). The hole is spherical and has no spin, and the rest of the core is frozen. The runs have no spin. The electron goes to the Fermi level. Our own classical correction, for a charge and its mirror image with the calculated dipole, takes out the repulsion of the hole's periodic images. Charges are Bader's, from critic2, and count the hole's own. They're only a rough guide to a shift, since a hole makes its atom's basin swell, and the border between two atoms of one element moves easily. So a species' gain of Bader electrons overstates what the hole draws from the slab, most of all where its atom is bonded to the surface. A bond here is a distance within about 0.4 Å of the sum of two covalent radii.", "scale": "The calculation gives only differences, so each functional is made to match one measured line of each element, which no shift depends on: N 1s at 405.52 eV in NH3 gas (as given by Jana and Herbert, 2023); Mo 3d5/2 at 227.9 eV from the Fermi level in molybdenum (as given by the X-Ray Data Booklet).", "known_errors": "Our lab check was on faces of metals, clean and with atoms or small molecules. r²SCAN missed 19 measured shifts of the substrate's own top atoms by 0.07 eV on average, or 20% of their mean size (RPBE by 0.06 eV and PBEsol by 0.06 eV), and by 0.1 at most, and had the right sign in 15 of the 15 of 0.2 eV or more. It missed 34 binding energies by 0.20 eV on average, or 0.05% (RPBE by 0.26 eV and PBEsol by 0.27 eV), and by 0.7 at most. In a change of those from one species or surface to another it missed by 0.29 eV, or 23% of the changes' mean size. That met our own marks. On the molecules by which we chose the PAW files, r²SCAN's shifts differed on average from those of all-electron PySCF, whose whole core relaxes, by 0.04 eV for N (1%; 8 molecules; 0.02 eV in the final-state part alone) and 0.17 eV for Mo (3%; 4 molecules; 0.04 eV in the final-state part alone). In tests on Al, Cu or Ru, a line moved by 0.02 eV on average and 0.07 at most with the holes twice as far apart, at the same coverage (6 holes, in PBEsol); by 0.01 eV on average and 0.02 at most with a finer k-mesh (6 holes, in PBEsol); by 0.04 eV on average and 0.14 at most with a cutoff of 600 eV and exact projectors (6 holes, in r²SCAN). At the top of a tall species the holes' distance moved one by 0.11 eV. No thicker slab of a metal was tested. No shift of a surface species from a free molecule was checked against measurements, and such a one also has the error of the face's vacuum level. The lines are for this coverage, and include the field of the species in the other cells. In three PBEsol tests outside metals, a quarter of the coverage moved a line by 0.14 to 0.37 eV, or 14 to 27% of the species' change to the vacuum level. A line also depends on its structure: bonds 0.02 Å shorter moved one molecule's Hf 4f by 0.22 eV.", "substrate": {"about": "Its own lines are of a hole in a supercell of 64 atoms of the bulk crystal, at the slab's calculated lattice. The scales' crystals have lattices of their own, so even a pure metal's line can differ a little from the one that sets its scale.", "binding_energy_eV": {"Mo 3d5/2": {"r²SCAN": 227.9, "RPBE": 227.9, "PBEsol": 227.9}}, "clean_face's_work_function_eV": {"r²SCAN": 4.63, "RPBE": 4.45, "PBEsol": 4.74}, "work_function_with_the_species_in_r²SCAN_eV": 4.66}, "lines": [{"line": "N 1s", "atom": "N1", "which_is": "N in N2, bonded to N, and to 3 Mo of the surface", "atoms_like_it_with_itself": 2, "bond_lengths_ang": {"N": [1.31], "surface Mo": [2.06, 2.19, 2.19]}, "height_over_the_clean_face's_outermost_heavy_atom_ang": 1.3, "binding_energy_eV": {"r²SCAN": 398.35, "RPBE": 398.41, "PBEsol": 398.63}, "shifts": [{"from": "free N2's N bonded to N", "eV": {"r²SCAN": -6.89, "RPBE": -6.82, "PBEsol": -6.52}, "initial-state_part_in_r²SCAN_eV": -0.21, "final-state_part_in_r²SCAN_eV": -6.68}], "in_r²SCAN": {"bader_charge_without_and_with_the_hole_e": [-0.74, -0.87], "species'_gain_of_bader_electrons_with_the_hole": 0.94, "correction_for_the_hole's_images_already_included_eV": 0.0}}, {"line": "Mo 3d5/2", "atom": "Mo2", "which_is": "surface Mo bonded to 10 Mo, and to 2 N of the species", "atoms_like_it_with_itself": 2, "bond_lengths_ang": {"Mo": "2.67 to 3.27", "species N": [2.19, 2.19]}, "height_over_the_clean_face's_outermost_heavy_atom_ang": 0.0, "binding_energy_eV": {"r²SCAN": 227.94, "RPBE": 227.91, "PBEsol": 227.92}, "shifts": [{"from": "the substrate's own line", "eV": {"r²SCAN": 0.04, "RPBE": 0.02, "PBEsol": 0.02}, "initial-state_part_in_r²SCAN_eV": 0.21, "final-state_part_in_r²SCAN_eV": -0.17}], "in_r²SCAN": {"bader_charge_without_and_with_the_hole_e": [0.32, -0.11], "correction_for_the_hole's_images_already_included_eV": 0.0}}, {"line": "Mo 3d5/2", "atom": "Mo3", "which_is": "surface Mo bonded to 10 Mo, and to N of the species", "atoms_like_it_with_itself": 2, "bond_lengths_ang": {"Mo": "2.66 to 3.19", "species N": [2.06]}, "height_over_the_clean_face's_outermost_heavy_atom_ang": 0.1, "binding_energy_eV": {"r²SCAN": 227.95, "RPBE": 227.92, "PBEsol": 227.92}, "shifts": [{"from": "the substrate's own line", "eV": {"r²SCAN": 0.05, "RPBE": 0.02, "PBEsol": 0.03}, "initial-state_part_in_r²SCAN_eV": 0.19, "final-state_part_in_r²SCAN_eV": -0.14}], "in_r²SCAN": {"bader_charge_without_and_with_the_hole_e": [0.3, -0.14], "correction_for_the_hole's_images_already_included_eV": 0.0}}], "agreement_of_the_functionals": {"shifts_whose_sign_they_agree_on": 1, "shifts_whose_sign_they_disagree_on": 0, "other_shifts_within_0.1_eV_of_zero_in_one_or_more": 2, "their_mean_span": "0.14 eV, or 6% of the shifts' mean size"}, "clean_face's_top_atoms'_binding_energies_in_r²SCAN_eV": ["Mo bonded to 10 Mo, 0.0 Å deep: 227.71", "Mo bonded to 14 Mo, 2.1 Å deep: 228.03"], "structure": {"about": "In Å, with z along the outward normal. The atoms with lines are numbered, and the rest of the species and the slab's nearest atoms follow.", "cell_ang": [[10.891, 0.0, 0.0], [-3.63, 10.268, 0.0], [0.0, 0.0, 18.0]], "atoms": ["N1 0.00 0.00 0.00", "Mo2 0.41 1.71 -1.31", "Mo3 1.34 -0.95 -1.25", "N -1.07 0.76 0.00", "Mo -2.41 1.71 -1.25", "Mo -1.48 -0.96 -1.31", "Mo 2.18 -3.47 -1.32", "Mo 4.00 -0.90 -1.32", "Mo 1.29 2.97 -3.49", "Mo 0.36 -2.18 -3.44", "Mo -0.54 0.38 -3.46", "Mo 2.18 0.39 -3.44", "Mo -0.54 4.26 -1.33", "Mo 3.13 1.67 -1.33", "Mo 2.17 4.21 -1.34", "Mo -1.43 2.94 -3.44", "Mo 3.09 -2.19 -3.47", "Mo -0.54 -3.51 -1.33"]}, "run_times": ["the ground state of a slab in VASP, in PBEsol and then RPBE and then r²SCAN (66 atoms): 1,349 s on 16 vCPUs (Intel Xeon).", "a core hole of a slab in VASP, in PBEsol and then RPBE and then r²SCAN, 3 runs (66 atoms): 2,615 to 4,497 s each on 16 vCPUs (AMD EPYC, Intel Xeon)."]}